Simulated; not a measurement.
{"formula": "CsSb(AsO4)2", "space_group": "P-3", "property": "electric field gradients and quadrupole couplings", "method": {"name": "r²SCAN", "program": "dft", "known_error": "In our tests on 74 crystals, 83 quadrupole couplings of various elements lay typically 10% from the measured ones, and within 25% four times in five, though small ones can be far off."}, "notes": ["The gradients are for atoms at rest. Vzz is the tensor's principal value of largest size. A coupling is the size of eQVzz/h, for the isotope's tabulated quadrupole moment Q (Stone, IAEA, INDC(NDS)-0833, 2021). A site's number counts its element's sites in the structure's order.", "Spin–orbit coupling is left out, which can move the gradients at and beside Sb. In our tests it moved some heavy elements' by next to nothing, and Bi's in Bi₂Se₃ by over half.", "The remaining notes are on the crystal's structure and ground state.", "The gap in r²SCAN is typically 20 to 30% too narrow, by our tests."], "values": {"sites": {"Cs": {"Vzz_1e21_V_per_m2": 7.87, "asymmetry": 0.0, "isotope": "133Cs", "quadrupole_coupling_size_MHz": 0.653, "highest_NQR_line_MHz": 0.14}, "Sb": {"Vzz_1e21_V_per_m2": -0.93, "asymmetry": 0.0, "isotope": "121Sb", "quadrupole_coupling_size_MHz": 12.3, "highest_NQR_line_MHz": 3.68}, "As": {"Vzz_1e21_V_per_m2": -13.0, "asymmetry": 0.0, "Vzz_axis": "along c (towards a neighbouring O)", "isotope": "75As", "quadrupole_coupling_size_MHz": 97.6, "highest_NQR_line_MHz": 48.8}, "O1": {"Vzz_1e21_V_per_m2": 14.7, "asymmetry": 0.0, "isotope": "17O", "quadrupole_coupling_size_MHz": 9.07, "highest_NQR_line_MHz": 2.72}, "O2": {"Vzz_1e21_V_per_m2": 14.7, "asymmetry": 0.51, "isotope": "17O", "quadrupole_coupling_size_MHz": 9.07, "highest_NQR_line_MHz": 2.6}}}, "structure": {"cell": {"a": 4.992, "c": 9.472}, "sites": [["Cs", "1a", 0, 0, 0], ["Sb", "1b", 0, 0, 0.5], ["As", "2d", "1/3", "2/3", 0.3108], ["O", "2d", "1/3", "2/3", 0.139], ["O", "6g", 0.0304, 0.3322, 0.3766]], "relaxed_in": "r²SCAN", "starting_structure": "a calculated one, made by putting other elements into a structure from the Materials Project or the Crystallography Open Database and relaxing it with the learned potential PET-OMat"}, "ground_state": {"method": "r²SCAN", "program": "dft", "energy_above_hull_meV_per_atom": 0, "magnetic_order": "none"}, "notes_on_the_results": {"notes": ["By Löwdin's projections, As's p orbital along the axis of Vzz holds 0.66 electrons, and the two across it 0.65 each on average. These counts move charge from anions to cations, so they compare only between sites with like neighbours, and to about 0.03 electron. In our tests an imbalance of under 0.2 electron followed the gradient poorly."]}, "run_times": {"this_property": ["r²SCAN single point with electric field gradients (12 atoms, 243 k-points): 25 s on 4 vCPUs (Intel Xeon).", "r²SCAN single point (12 atoms, 243 k-points): 30 s on 4 vCPUs (Intel Xeon).", "Together these used 3.7 vCPU-minutes."]}}